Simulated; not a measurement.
{"formula": "Pb2As3O6Cl", "space_group": "Pnma", "property": "phonon spectrum", "method": {"name": "harmonic phonons by finite displacements in r²SCAN+rVV10", "program": "The DFT code for the forces and phonopy 4.13 for the interpolation, with our own scripts for the force constants and sums", "known_error": "In our tests of r²SCAN on insulators without moments, the highest optical frequency at Γ, without any longitudinal shift, was typically 1.3% from the measured one (91 crystals) and the entropy at 298 K 1.2% (62), with nine in ten within about 6 and 4%, but one soft polar mode was 30% too low."}, "notes": ["The force constants are from frozen waves at 8 distinct wavevectors, on a superlattice that is at least 10 Å across.", "The LO–TO splitting is from Born charges and ε∞ found by perturbation theory with r²SCAN.", "The sums over the modes are given whether or not the crystal survives to each temperature, and leave out anharmonicity and thermal expansion.", "An instability between the calculated wavevectors could be missed, as could a weak one to a uniform strain.", "The Debye temperature is that of a Debye spectrum with the same mean frequency, and can lie far from the usual one, which rests on the sound waves.", "The dispersion's lines are in the reciprocal axes of the conventional cell, and run from Γ up to the wave that doubles the primitive cell. A point with * is interpolated, which is least sure for the lowest branches, and can make a real mode imaginary. At ζ = 0 the longitudinal modes have their shift for that direction. Only the lowest and the highest modes are listed, and … stands for the rest.", "Wavevectors q are in the reciprocal axes of the conventional cell.", "The vibrations are calculated without spin–orbit coupling, which can shift them with such heavy atoms.", "The remaining notes are on the crystal's structure and ground state.", "The gap in r²SCAN+rVV10 is typically 20 to 30% too narrow, by our tests.", "With spin–orbit coupling a gap in r²SCAN+rVV10 is usually too narrow, so it needn't be nearer the real one than the gap without."], "caution": "Some of these results are doubtful; see the notes after them.", "values": {"has_imaginary_modes": null, "highest_frequency_cm-1": 788, "optical_frequencies_at_gamma_cm-1": [13, 16, 26, 29, 37, 39, 40, 42, 46, 49, 54, 54, 55, 57, 60, 61, 61, 61, 66, 66, 67, 68, 76, 79, 83, 85, 88, 91, 92, 93, 95, 98, 100, 100, 100, 101, 107, 109, 110, 110, 113, 114, 114, 115, 115, 120, 124, 126, 127, 131, 133, 148, 150, 150, 154, 155, 161, 162, 169, 170, 172, 175, 175, 176, 176, 176, 179, 180, 181, 182, 182, 183, 184, 238, 240, 248, 248, 249, 253, 253, 257, 284, 284, 295, 295, 304, 304, 307, 307, 348, 348, 354, 354, 354, 354, 372, 373, 379, 383, 383, 395, 401, 409, 424, 427, 481, 482, 482, 482, 482, 483, 497, 511, 559, 559, 559, 559, 570, 589, 589, 594, 612, 612, 614, 614, 617, 619, 619, 621, 717, 720, 720, 734, 757, 758, 760, 765, 775, 779, 786, 788], "frequencies_at_zone_boundary_cm-1": {"q = (1/2, 0, 0)": [8, 8, 9, 9, 23, 23, 31, 31, 38, 38, 43, 43, 52, 52, 54, 54, 58, 58, 61, 61, 64, 64, 68, 68, 72, 72, 84, 84, 90, 90, 93, 93, 93, 93, 98, 98, 101, 101, 108, 108, 110, 110, 114, 114, 115, 115, 115, 115, 122, 122, 127, 127, 132, 132, 148, 148, 153, 153, 162, 162, 170, 170, 171, 171, 175, 175, 176, 176, 179, 179, 181, 181, 182, 182, 183, 183, 239, 239, 248, 248, 250, 250, 256, 256, 284, 284, 295, 295, 304, 304, 307, 307, 348, 348, 354, 354, 354, 354, 372, 372, 383, 383, 396, 396, 411, 411, 426, 426, 482, 482, 482, 482, 482, 482, 512, 512, 559, 559, 559, 559, 589, 589, 594, 594, 612, 612, 614, 614, 618, 618, 621, 621, 720, 720, 734, 734, 758, 758, 763, 763, 778, 778, 787, 787], "q = (0, 0, 1/2)": [23, 23, 28, 28, 36, 36, 41, 41, 42, 42, 44, 44, 45, 45, 46, 46, 56, 56, 58, 58, 60, 60, 67, 67, 75, 75, 78, 78, 86, 86, 91, 91, 99, 99, 100, 100, 102, 102, 102, 102, 111, 111, 115, 115, 117, 117, 125, 125, 126, 126, 127, 127, 128, 128, 143, 143, 147, 147, 153, 153, 161, 161, 168, 168, 170, 170, 172, 172, 177, 177, 183, 183, 184, 184, 190, 190, 247, 247, 253, 253, 255, 255, 258, 258, 280, 280, 290, 290, 317, 317, 321, 321, 348, 348, 352, 352, 356, 356, 366, 366, 371, 371, 382, 382, 415, 415, 419, 419, 482, 482, 482, 482, 487, 487, 503, 503, 559, 559, 559, 559, 578, 578, 589, 589, 613, 613, 613, 613, 648, 648, 679, 679, 705, 705, 723, 723, 768, 768, 770, 770, 774, 774, 784, 784], "q = (1/2, 0, 1/2)": [23, 23, 27, 27, 38, 38, 41, 41, 42, 42, 43, 43, 45, 45, 46, 46, 56, 56, 58, 58, 60, 60, 67, 67, 76, 76, 76, 76, 87, 87, 91, 91, 101, 101, 101, 101, 101, 101, 101, 101, 111, 111, 116, 116, 116, 116, 125, 125, 125, 125, 127, 127, 128, 128, 143, 143, 146, 146, 153, 153, 161, 161, 168, 168, 169, 169, 172, 172, 177, 177, 183, 183, 184, 184, 190, 190, 247, 247, 253, 253, 255, 255, 258, 258, 280, 280, 290, 290, 317, 317, 321, 321, 348, 348, 352, 352, 357, 357, 366, 366, 371, 371, 383, 383, 415, 415, 418, 418, 482, 482, 482, 482, 487, 487, 502, 502, 559, 559, 559, 559, 578, 578, 589, 589, 613, 613, 613, 613, 648, 648, 678, 678, 710, 710, 717, 717, 768, 768, 770, 770, 774, 774, 783, 783], "q = (0, 1/2, 1/2)": [34, 34, 38, 38, 43, 43, 44, 44, 54, 54, 54, 54, 58, 58, 62, 62, 66, 66, 68, 68, 78, 78, 83, 83, 84, 84, 87, 87, 91, 91, 93, 93, 98, 98, 99, 99, 104, 104, 105, 105, 110, 110, 116, 116, 123, 123, 124, 124, 138, 138, 141, 141, 141, 141, 143, 143, 155, 155, 156, 156, 171, 171, 172, 172, 182, 182, 184, 184, 205, 205, 205, 205, 221, 221, 222, 222, 231, 231, 232, 232, 259, 259, 260, 260, 277, 277, 277, 277, 321, 321, 322, 322, 354, 354, 355, 355, 373, 373, 374, 374, 376, 376, 377, 377, 405, 405, 407, 407, 476, 476, 476, 476, 531, 531, 531, 531, 550, 550, 550, 550, 600, 600, 600, 600, 610, 610, 611, 611, 673, 673, 675, 675, 724, 724, 725, 725, 755, 755, 758, 758, 767, 767, 768, 768], "q = (1/2, 1/2, 1/2)": [36, 36, 36, 36, 44, 44, 44, 44, 54, 54, 54, 54, 60, 60, 60, 60, 67, 67, 67, 67, 80, 80, 80, 80, 86, 86, 86, 86, 92, 92, 92, 92, 98, 98, 98, 98, 104, 104, 104, 104, 113, 113, 113, 113, 123, 123, 123, 123, 140, 140, 140, 140, 142, 142, 142, 142, 155, 155, 155, 155, 171, 171, 171, 171, 183, 183, 183, 183, 205, 205, 205, 205, 222, 222, 222, 222, 231, 231, 231, 231, 260, 260, 260, 260, 277, 277, 277, 277, 321, 321, 321, 321, 355, 355, 355, 355, 373, 373, 373, 373, 376, 376, 376, 376, 406, 406, 406, 406, 476, 476, 476, 476, 531, 531, 531, 531, 550, 550, 550, 550, 600, 600, 600, 600, 611, 611, 611, 611, 674, 674, 674, 674, 725, 725, 725, 725, 756, 756, 756, 756, 768, 768, 768, 768], "q = (0, 1/2, 0)": [38, 38, 42, 42, 48, 48, 49, 49, 55, 55, 56, 56, 62, 62, 63, 63, 72, 72, 73, 73, 78, 78, 79, 79, 85, 85, 87, 87, 88, 88, 91, 91, 97, 97, 99, 99, 106, 106, 108, 108, 113, 113, 116, 116, 122, 122, 124, 124, 136, 136, 137, 137, 140, 140, 141, 141, 153, 153, 153, 153, 167, 167, 168, 168, 184, 184, 186, 186, 216, 216, 216, 216, 217, 217, 217, 217, 226, 226, 226, 226, 260, 260, 261, 261, 275, 275, 275, 275, 317, 317, 318, 318, 353, 353, 354, 354, 369, 369, 369, 369, 381, 381, 384, 384, 415, 415, 420, 420, 477, 477, 479, 479, 527, 527, 527, 527, 550, 550, 552, 552, 600, 600, 600, 600, 610, 610, 611, 611, 677, 677, 678, 678, 724, 724, 727, 727, 753, 753, 753, 753, 766, 766, 768, 768], "q = (1/2, 1/2, 0)": [40, 40, 40, 40, 49, 49, 49, 49, 55, 55, 55, 55, 62, 62, 62, 62, 73, 73, 73, 73, 79, 79, 79, 79, 85, 85, 85, 85, 90, 90, 90, 90, 98, 98, 98, 98, 107, 107, 107, 107, 114, 114, 114, 114, 123, 123, 123, 123, 137, 137, 137, 137, 141, 141, 141, 141, 153, 153, 153, 153, 167, 167, 167, 167, 185, 185, 185, 185, 216, 216, 216, 216, 217, 217, 217, 217, 226, 226, 226, 226, 261, 261, 261, 261, 275, 275, 275, 275, 317, 317, 317, 317, 353, 353, 353, 353, 369, 369, 369, 369, 382, 382, 382, 382, 418, 418, 418, 418, 478, 478, 478, 478, 527, 527, 527, 527, 551, 551, 551, 551, 600, 600, 600, 600, 610, 610, 610, 610, 678, 678, 678, 678, 726, 726, 726, 726, 753, 753, 753, 753, 767, 767, 767, 767]}, "dispersion_cm-1": {"(ζ, 0, 0)": {"ζ = 0": [0, 0, 0, 13, 16, 26, 29, 37, 39, 40, 42, 46, 49, 54, 54, 55, 57, 60, "…", 765, 775, 780, 786, 788], "ζ = 1/4*": [4, 5, 8, 12, 17, 27, 28, 36, 37, 40, 43, 44, 50, 53, 54, "…", 764, 776, 780, 786, 787], "ζ = 1/2": [8, 8, 9, 9, 23, 23, 31, 31, 38, 38, 43, 43, 52, 52, 54, 54, 58, 58, 61, 61, 64, 64, 68, 68, 72, 72, 84, 84, 90, 90, "…", 734, 734, 757, 757, 763, 763, 778, 778, 787, 787]}, "(0, ζ, 0)": {"ζ = 0": [0, 0, 0, 13, 16, 26, 29, 39, 40, 42, 46, 49, 54, 54, 55, 57, 60, 61, "…", 765, 775, 779, 786, 788], "ζ = 1/4*": [18, 29, 31, 33, 35, 36, 45, 49, 51, 53, 54, 58, 58, 59, 59, "…", 758, 771, 773, 780, 781], "ζ = 1/2": [38, 38, 42, 42, 48, 48, 49, 49, 55, 55, 56, 56, 62, 62, 63, 63, 72, 72, 73, 73, 78, 78, 79, 79, 85, 85, 87, 87, 88, 88, "…", 727, 727, 753, 753, 753, 753, 766, 766, 768, 768]}, "(0, 0, ζ)": {"ζ = 0": [0, 0, 0, 13, 16, 26, 29, 37, 39, 40, 42, 46, 49, 54, 54, 55, 57, 60, "…", 765, 775, 779, 786, 788], "ζ = 1/4*": [15, 17, 18, 24, 30, 30, 34, 37, 40, 42, 42, 45, 48, 49, 51, 54, "…", 767, 774, 777, 785, 786], "ζ = 1/2": [23, 23, 28, 28, 35, 35, 41, 41, 43, 43, 44, 44, 45, 45, 46, 46, 56, 56, 58, 58, 60, 60, 67, 67, 75, 75, 78, 78, 86, 86, "…", 723, 723, 768, 768, 770, 770, 774, 774, 784, 784]}}, "density_of_states": {"bin_width_cm-1": 40, "percent_of_modes": [4, 13, 14, 11, 9, 3, 6, 4, 3, 5, 2, 1, 3, 2, 4, 3, 2, 2, 3, 4]}, "mean_frequency_cm-1": 288, "mean_frequency_by_element_cm-1": {"Pb": 75, "As": 230, "O": 417, "Cl": 114}, "debye_temperature_of_the_mean_frequency_K": 553, "widest_gap_cm-1": 47, "branch_groups": [{"branches": 84, "range_cm-1": [0, 267], "kinetic_energy_percent": {"As": 32, "Pb": 28, "O": 25, "Cl": 14}}, {"branches": 8, "range_cm-1": [274, 326], "kinetic_energy_percent": {"O": 83, "As": 16}}, {"branches": 16, "range_cm-1": [347, 427], "kinetic_energy_percent": {"O": 87, "As": 12}}, {"branches": 8, "range_cm-1": [474, 531], "kinetic_energy_percent": {"O": 76, "As": 23}}, {"branches": 8, "range_cm-1": [549, 601], "kinetic_energy_percent": {"O": 83, "As": 17}}, {"branches": 12, "range_cm-1": [610, 734], "kinetic_energy_percent": {"O": 86, "As": 14}}, {"branches": 8, "range_cm-1": [750, 788], "kinetic_energy_percent": {"O": 91}}], "zero_point_energy_meV_per_atom": 53.6, "vibrational_free_energy_meV_per_atom": {"50 K": 53, "100 K": 49, "200 K": 32, "298 K": 7, "600 K": -108, "1000 K": -318}, "vibrational_entropy_J_per_K_mol_atoms": {"50 K": 4.3, "100 K": 10.7, "200 K": 20.8, "298 K": 28.4, "600 K": 43.9, "1000 K": 56.2}, "isochoric_heat_capacity_J_per_K_mol_atoms": {"50 K": 6.6, "100 K": 11.8, "200 K": 17.4, "298 K": 20.4, "600 K": 23.5, "1000 K": 24.4}, "isochoric_specific_heat_at_298_K_J_per_g_K": 0.317, "mean_on_site_force_constant_N_per_m": {"Pb": 100, "As": 378, "O": 207, "Cl": 31}, "rms_displacement_along_one_axis_at_298_K_Å": null, "rms_displacement_along_one_axis_at_0_K_Å": null, "rms_displacement_by_axis_at_298_K_Å": null}, "structure": {"cell": {"a": 19.363, "b": 5.364, "c": 8.104}, "sites": [["Pb", "4c", 0.0583, 0.25, 0.1083], ["Pb", "4c", 0.358, 0.25, 0.3295], ["As", "4c", 0.0425, 0.25, 0.6769], ["As", "4c", 0.1794, 0.25, 0.4573], ["As", "4c", 0.3317, 0.25, 0.7527], ["O", "4c", 0.138, 0.25, 0.6526], ["O", "4c", 0.3952, 0.25, 0.6], ["O", "8d", 0.0448, 0.0081, 0.8233], ["O", "8d", 0.127, 0.0018, 0.3724], ["Cl", "4c", 0.2147, 0.25, 0.0431]], "relaxed_in": "r²SCAN+rVV10", "starting_structure": "a measured one from the Crystallography Open Database"}, "ground_state": {"method": "r²SCAN+rVV10", "program": "dft", "energy_above_hull_meV_per_atom": 0, "magnetic_order": "none"}, "notes_on_the_results": {"notes": ["The mode of 8 cm⁻¹ at q = (1/2, 0, 0) is within the calculation's noise of zero, and so might be imaginary.", "The optical frequencies at Γ are without the shift of the longitudinal modes, which takes none above the highest.", "The zone's boundary is listed only where a wave doubles the cell. The softest mode there has 53% of its kinetic energy on Pb, 30% on As and 13% on O, and moves the atoms mostly along c.", "A mode at Γ or on the zone's boundary is too soft, beside the calculation's noise, to be sure of its frequency or that it's real, so the displacements are unsettled and may be far off, and the sums at 50 to 200 K are less sure than the rest.", "The remaining notes are on the crystal's structure and ground state.", "The ground state's band edges weren't searched for again with spin–orbit coupling, so its gap with that may be too wide."]}, "run_times": {"this_property": ["r²SCAN+rVV10 single point, 184 runs: from 16 s (48 atoms, 32 k-points) to 3.5 min (96 atoms, 16 k-points) on 16 vCPUs, summing to 4.9 h.", "r²SCAN DFPT permittivity and Born charges with their ground state (48 atoms, 12 k-points, further k-points of its own for the field's response): 77 s on 16 vCPUs (Intel Xeon).", "phonopy, phonon spectrum and thermal properties from given force constants (48 atoms): 21 s on 4 vCPUs (Intel Xeon).", "phonopy, phonon density of states from given force constants (48 atoms): 3 s on 4 vCPUs (Intel Xeon).", "phonopy, phonon dispersion from given force constants (48 atoms): 3 s on 4 vCPUs (Intel Xeon).", "Together these used 79 vCPU-hours."]}}